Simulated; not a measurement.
{"formula": "TiGe2O6", "space_group": "C2/c", "property": "Bader charges", "method": {"name": "r²SCAN, with Bader's analysis of the density", "program": "our DFT code", "known_error": "In our tests on over 100 crystals, our DFT code's and VASP's mean charges of an element differed by 0.01 e in the median, and by about 0.3 e at most, in perchlorates, where our DFT code's match a calculation with all the electrons."}, "notes": ["Sites are numbered by element in the order of the structure's list, and are given only where an element's atoms differ by 0.05 e or more.", "A Bader charge is not an oxidation state: in a salt it's usually smaller, and in an alloy it also counts how the atoms share the space.", "Our own script averages the atoms' charges, and gives any maximum of the density on a bond between two like atoms of a non-metal or metalloid to those atoms.", "The remaining notes are on the crystal's structure and ground state.", "In a wide-gap oxide of Ti, V, Nb, Ta, Mo or W, the gap in r²SCAN is typically 0 to 15% below the measured edge of absorption, by our tests."], "values": {"mean_charges_e": {"Ti": 2.39, "Ge": 2.55, "O": -1.25}, "charges_of_unlike_sites_e": {"O1": -1.26, "O2": -1.27, "O3": -1.2}, "mean_basin_volumes_Å3": {"Ti": 7.1, "Ge": 7.5, "O": 15.5}}, "structure": {"cell": {"a": 9.968, "b": 8.891, "c": 5.554, "beta": 109.84}, "sites": [["Ti", "4e", 0, 0.1019, 0.25], ["Ge", "8f", 0.2049, 0.4139, 0.2571], ["O", "8f", 0.1076, 0.0681, 0.6252], ["O", "8f", 0.1345, 0.4768, 0.9442], ["O", "8f", 0.1418, 0.23, 0.2447]], "relaxed_in": "r²SCAN", "starting_structure": "a calculated one from the Materials Project"}, "ground_state": {"method": "r²SCAN", "program": "our DFT code", "energy_above_hull_meV_per_atom": 51, "magnetic_order": "none"}, "notes_on_the_results": {"notes": ["The remaining notes are on the crystal's structure and ground state.", "The crystal's relaxation began in space group P2_1/c with 36 atoms in the primitive cell, and ended within 0.03 Å of the higher symmetry of space group C2/c."]}, "run_times": {"this_property": ["Our DFT code, r²SCAN single point with Bader charges (18 atoms, 168 k-points): 11 s on 16 vCPUs (AMD EPYC)."]}}